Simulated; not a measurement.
{"series": "The ions of WO₃₋ₙSₙ, in the gas", "what_changes": "the number of O ligands that S replaces, n", "about": "These values are gathered from the members' own records, and the series may have further members that aren't given here. A pair of members is compared in the methods that have both. The methods disagree on it if two put it in opposite orders, each by more than any stated margin, and it's otherwise too close to tell if one is within that margin. Signs are counted likewise. A percentage is null where the mean size is within the margin. Agreement between methods doesn't show that they're right.", "quantities": [{"quantity": "the vertical ionisation energy, in eV", "methods_and_checks": ["Single points in PySCF, in a triple-zeta basis with diffuse functions (quadruple zeta for CCSD(T)), on ωB97X-D3(BJ) structures, with a shared spin–orbit shift and, unless the value is vertical, zero-point energy. A member may never have been made. The check that follows covers only the members that are marked as within it. On 24 measured vertical ionisation energies of transition metals' compounds (d⁰ and d¹⁰ halides and oxides, metallocenes and two carbonyls), ωB97M-V is off by a mean of 0.22 eV (2.3%), which passes the limit of 5% that was set beforehand, as do its trends."], "members": [{"member": "WO3", "note": "In the reference determinant of B2GP-PLYP-D3(BJ), WO3⁺ at the neutral's structure is a mixture of spins (⟨S²⟩ is 0.99, against 0.75 for a pure doublet), which makes B2GP-PLYP-D3(BJ) less sure.", "ωB97M-V": 11.42, "PBE0-D3(BJ)": 11.25, "r²SCAN-D4": 11.06, "B2GP-PLYP-D3(BJ)": 11.77, "CCSD(T)": 11.4}, {"member": "WO2S", "ωB97M-V": 9.86, "PBE0-D3(BJ)": 9.83, "r²SCAN-D4": 9.77, "B2GP-PLYP-D3(BJ)": 9.88, "CCSD(T)": 9.85}, {"member": "WOS2", "note": "In the reference determinant of B2GP-PLYP-D3(BJ), WOS2⁺ at the neutral's structure is a mixture of spins (⟨S²⟩ is 0.99, against 0.75 for a pure doublet), which makes B2GP-PLYP-D3(BJ) less sure.", "ωB97M-V": 9.38, "PBE0-D3(BJ)": 9.3, "r²SCAN-D4": 9.23, "B2GP-PLYP-D3(BJ)": 9.5, "CCSD(T)": 9.38}, {"member": "WS3", "note": "In the reference determinant of B2GP-PLYP-D3(BJ), WS3⁺ at the neutral's structure is a mixture of spins (⟨S²⟩ is 1.02, against 0.75 for a pure doublet), which makes B2GP-PLYP-D3(BJ) less sure.", "ωB97M-V": 8.93, "PBE0-D3(BJ)": 8.83, "r²SCAN-D4": 8.76, "B2GP-PLYP-D3(BJ)": 9.05, "CCSD(T)": 8.9}], "agreement": {"margin": 0.05, "all methods": {"on_each_member's_sign": {"agree": 4, "disagree": 0}, "on_each_pair's_order": {"agree": 6, "disagree": 0}}, "PBE0-D3(BJ) against ωB97M-V": {"on_each_member's_sign": {"agree": 4, "disagree": 0}, "on_each_pair's_order": {"agree": 6, "disagree": 0}, "mean_difference": -0.095, "mean_absolute_difference_as_percent_of_the_mean_size": 1.0, "mean_absolute_difference_in_changes_between_members_as_percent_of_their_mean_size": 5.5}, "r²SCAN-D4 against ωB97M-V": {"on_each_member's_sign": {"agree": 4, "disagree": 0}, "on_each_pair's_order": {"agree": 6, "disagree": 0}, "mean_difference": -0.192, "mean_absolute_difference_as_percent_of_the_mean_size": 1.9, "mean_absolute_difference_in_changes_between_members_as_percent_of_their_mean_size": 10.4}, "B2GP-PLYP-D3(BJ) against ωB97M-V": {"on_each_member's_sign": {"agree": 4, "disagree": 0}, "on_each_pair's_order": {"agree": 6, "disagree": 0}, "mean_difference": 0.153, "mean_absolute_difference_as_percent_of_the_mean_size": 1.5, "mean_absolute_difference_in_changes_between_members_as_percent_of_their_mean_size": 12.5}, "CCSD(T) against ωB97M-V": {"on_each_member's_sign": {"agree": 4, "disagree": 0}, "on_each_pair's_order": {"agree": 6, "disagree": 0}, "mean_difference": -0.015, "mean_absolute_difference_as_percent_of_the_mean_size": 0.2, "mean_absolute_difference_in_changes_between_members_as_percent_of_their_mean_size": 1.3}}}, {"quantity": "the adiabatic ionisation energy, in eV", "methods_and_checks": ["Single points in PySCF, in a triple-zeta basis with diffuse functions (quadruple zeta for CCSD(T)), on ωB97X-D3(BJ) structures, with a shared spin–orbit shift and, unless the value is vertical, zero-point energy. A member may never have been made. Each ion has the lowest form that any start reached. Other isomers weren't searched for, and may lie lower. The check that follows covers only the members that are marked as within it. On 23 measured adiabatic ionisation energies of transition metals' compounds (small oxides, carbonyls, Cp compounds and three monofluorides), ωB97M-V is off by a mean of 0.22 eV (2.9%), which passes the limit of 5% that was set beforehand, as do its trends."], "members": [{"member": "WO3", "ωB97M-V": 11.04, "PBE0-D3(BJ)": 10.94, "r²SCAN-D4": 10.87, "B2GP-PLYP-D3(BJ)": 11.14, "CCSD(T)": 11.07}, {"member": "WO2S", "ωB97M-V": 9.59, "PBE0-D3(BJ)": 9.55, "r²SCAN-D4": 9.52, "B2GP-PLYP-D3(BJ)": 9.55, "CCSD(T)": 9.61}, {"member": "WOS2", "note": "WOS2⁺ has 1 new S–S contact at a bonding distance (2.07 Å). So this value isn't comparable with an intact ion's. The methods disagree on the form of WOS2⁺: another is lower in r²SCAN-D4 and B2GP-PLYP-D3(BJ), by up to 0.29 eV. In the reference determinant of B2GP-PLYP-D3(BJ), WOS2⁺ is a mixture of spins (⟨S²⟩ is 0.94, against 0.75 for a pure doublet), which makes B2GP-PLYP-D3(BJ) less sure.", "ωB97M-V": 9.12, "PBE0-D3(BJ)": 9.16, "r²SCAN-D4": 9.33, "B2GP-PLYP-D3(BJ)": 9.51, "CCSD(T)": 9.39}, {"member": "WS3", "note": "In the reference determinant of B2GP-PLYP-D3(BJ), WS3⁺ is a mixture of spins (⟨S²⟩ is 0.97, against 0.75 for a pure doublet), which makes B2GP-PLYP-D3(BJ) less sure.", "ωB97M-V": 8.79, "PBE0-D3(BJ)": 8.68, "r²SCAN-D4": 8.63, "B2GP-PLYP-D3(BJ)": 8.84, "CCSD(T)": 8.77}], "agreement": {"margin": 0.05, "all methods": {"on_each_member's_sign": {"agree": 4, "disagree": 0}, "on_each_pair's_order": {"agree": 5, "disagree": 0, "too_close_to_tell": 1}}, "PBE0-D3(BJ) against ωB97M-V": {"on_each_member's_sign": {"agree": 4, "disagree": 0}, "on_each_pair's_order": {"agree": 6, "disagree": 0}, "mean_difference": -0.0525, "mean_absolute_difference_as_percent_of_the_mean_size": 0.8, "mean_absolute_difference_in_changes_between_members_as_percent_of_their_mean_size": 7.1}, "r²SCAN-D4 against ωB97M-V": {"on_each_member's_sign": {"agree": 4, "disagree": 0}, "on_each_pair's_order": {"agree": 6, "disagree": 0}, "mean_difference": -0.0475, "mean_absolute_difference_as_percent_of_the_mean_size": 1.6, "mean_absolute_difference_in_changes_between_members_as_percent_of_their_mean_size": 17.0}, "B2GP-PLYP-D3(BJ) against ωB97M-V": {"on_each_member's_sign": {"agree": 4, "disagree": 0}, "on_each_pair's_order": {"agree": 5, "disagree": 0, "too_close_to_tell": 1}, "mean_difference": 0.125, "mean_absolute_difference_as_percent_of_the_mean_size": 1.5, "mean_absolute_difference_in_changes_between_members_as_percent_of_their_mean_size": 18.6}, "CCSD(T) against ωB97M-V": {"on_each_member's_sign": {"agree": 4, "disagree": 0}, "on_each_pair's_order": {"agree": 6, "disagree": 0}, "mean_difference": 0.075, "mean_absolute_difference_as_percent_of_the_mean_size": 0.9, "mean_absolute_difference_in_changes_between_members_as_percent_of_their_mean_size": 12.2}}}, {"quantity": "the adiabatic electron affinity, in eV", "methods_and_checks": ["Single points in PySCF, in a triple-zeta basis with diffuse functions (quadruple zeta for CCSD(T)), on ωB97X-D3(BJ) structures, with a shared spin–orbit shift and, unless the value is vertical, zero-point energy. A member may never have been made. Each ion has the lowest form that any start reached. Other isomers weren't searched for, and may lie lower. The check that follows covers only the members that are marked as within it. On 36 measured adiabatic electron affinities of transition metals' compounds (mostly oxides and carbonyls, with only two halides), ωB97M-V is off by a mean of 0.20 eV (9.8%), which passes the limit of 12% that was set beforehand, as do its trends."], "members": [{"member": "WO3", "note": "It's within the check.", "ωB97M-V": 3.6, "PBE0-D3(BJ)": 3.45, "r²SCAN-D4": 3.39, "B2GP-PLYP-D3(BJ)": 3.28, "CCSD(T)": 3.44}, {"member": "WO2S", "ωB97M-V": 3.75, "PBE0-D3(BJ)": 3.59, "r²SCAN-D4": 3.54, "B2GP-PLYP-D3(BJ)": 3.39, "CCSD(T)": 3.56}, {"member": "WOS2", "ωB97M-V": 3.81, "PBE0-D3(BJ)": 3.66, "r²SCAN-D4": 3.62, "B2GP-PLYP-D3(BJ)": 3.41, "CCSD(T)": 3.61}, {"member": "WS3", "ωB97M-V": 3.81, "PBE0-D3(BJ)": 3.67, "r²SCAN-D4": 3.66, "B2GP-PLYP-D3(BJ)": 3.37, "CCSD(T)": 3.6}], "agreement": {"margin": 0.05, "all methods": {"on_each_member's_sign": {"agree": 4, "disagree": 0}, "on_each_pair's_order": {"agree": 3, "disagree": 0, "too_close_to_tell": 3}}, "PBE0-D3(BJ) against ωB97M-V": {"on_each_member's_sign": {"agree": 4, "disagree": 0}, "on_each_pair's_order": {"agree": 5, "disagree": 0, "too_close_to_tell": 1}, "mean_difference": -0.15, "mean_absolute_difference_as_percent_of_the_mean_size": 4.0, "mean_absolute_difference_in_changes_between_members_as_percent_of_their_mean_size": 8.7}, "r²SCAN-D4 against ωB97M-V": {"on_each_member's_sign": {"agree": 4, "disagree": 0}, "on_each_pair's_order": {"agree": 5, "disagree": 0, "too_close_to_tell": 1}, "mean_difference": -0.19, "mean_absolute_difference_as_percent_of_the_mean_size": 5.1, "mean_absolute_difference_in_changes_between_members_as_percent_of_their_mean_size": 29.0}, "B2GP-PLYP-D3(BJ) against ωB97M-V": {"on_each_member's_sign": {"agree": 4, "disagree": 0}, "on_each_pair's_order": {"agree": 3, "disagree": 0, "too_close_to_tell": 3}, "mean_difference": -0.38, "mean_absolute_difference_as_percent_of_the_mean_size": 10.2, "mean_absolute_difference_in_changes_between_members_as_percent_of_their_mean_size": 58.0}, "CCSD(T) against ωB97M-V": {"on_each_member's_sign": {"agree": 4, "disagree": 0}, "on_each_pair's_order": {"agree": 3, "disagree": 0, "too_close_to_tell": 3}, "mean_difference": -0.19, "mean_absolute_difference_as_percent_of_the_mean_size": 5.1, "mean_absolute_difference_in_changes_between_members_as_percent_of_their_mean_size": 23.2}}}, {"quantity": "the peak of the total cross section for ionisation by electrons, in Å²", "methods_and_checks": ["The binary-encounter-Bethe (BEB) model, on PySCF's Hartree–Fock orbitals with its threshold moved to DFT's ionisation energy, or on G₀W₀'s levels from ωB97X-D3(BJ). Both have core potentials beyond Ne. On 1 measured peak cross section of a transition metal's compound, BEB on Hartree–Fock's levels is off by 0.30 Å² (2.0%), but that is too few to judge."], "members": [{"member": "WO3", "BEB on Hartree–Fock's levels": 8.4, "BEB on G₀W₀'s levels": 9.43}, {"member": "WO2S", "BEB on Hartree–Fock's levels": 10.2, "BEB on G₀W₀'s levels": 11.7}, {"member": "WOS2", "BEB on Hartree–Fock's levels": 12.7, "BEB on G₀W₀'s levels": 14.5}, {"member": "WS3", "BEB on Hartree–Fock's levels": 15.6, "BEB on G₀W₀'s levels": 17.6}], "agreement": {"BEB on G₀W₀'s levels against BEB on Hartree–Fock's levels": {"on_each_member's_sign": {"agree": 4, "disagree": 0}, "on_each_pair's_order": {"agree": 6, "disagree": 0}, "mean_difference": 1.58, "mean_absolute_difference_as_percent_of_the_mean_size": 13.5, "mean_absolute_difference_in_changes_between_members_as_percent_of_their_mean_size": 13.3}}}, {"quantity": "the mean static electronic polarisability, in Å³", "methods_and_checks": ["ωB97M-V without its VV10 term, in PySCF, with all electrons in x2c-TZVPPall and diffuse functions. The polarisability is the electronic part alone, from the dipole in small static fields. The check that follows covers only the members that are marked as within it. On 16 measured polarisabilities (of hydrides, halides, three metallocenes and OsO4), ωB97M-V is off by a mean of 0.31 Å³ (3.6%), which passes the limit of 6% that was set beforehand, as do its trends."], "members": [{"member": "WO3", "ωB97M-V": 6.61}, {"member": "WO2S", "ωB97M-V": 9.81}, {"member": "WOS2", "ωB97M-V": 12.9}, {"member": "WS3", "ωB97M-V": 15.9}]}]}